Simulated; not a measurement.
{"formula": "YbIr2", "space_group": "Fd-3m", "property": "optical response and colour of a metal", "method": {"name": "r²SCAN", "program": "dft", "known_error": "In our tests on 21 metals, its reflectance near 633 nm missed the measured one by 4 percentage points in the median, but by 19 to 28 in copper, TiN and AuAl₂, and in an earlier test by 38 in VN."}, "notes": ["The spectrum is that of independent particles, without local fields or spin–orbit coupling. The free electrons' damping isn't calculated, but taken as 0.1 eV. The transitions between bands are smeared by 0.1 eV, and their lifetimes, which would smooth peaks and dips, are left out.", "A reflectance is a flat surface's at normal incidence, and the colour is that of its mirror reflection in daylight. They and ε are means over polarisations. The film is free-standing and has that mean ε, and the sunlight is AM1.5G. The sphere is far smaller than the wavelength, and a value for a range is a mean over photon energy.", "The lowest plasmon is taken as the first energy at which ε₁ rises through zero with an ε₂ under 2, or under 5 if that zero is sharp. The strongest peak of energy loss can lie far higher.", "The remaining notes are on the crystal's structure and ground state.", "r²SCAN binds trivalent Yb too weakly, by about 0.6 eV for each Yb atom beyond its usual error, and divalent YbCl₂ by 0.4, in our tests against measurement. It also puts Yb's filled 4f levels too high, which narrows the gap of a compound of divalent Yb or closes it."], "caution": "Some of these results are doubtful; see the notes after them.", "structure": {"origin_choice": 2, "cell": {"a": 7.498}, "sites": [["Yb", "8a", 0.125, 0.125, 0.125], ["Ir", "16d", 0.5, 0.5, 0.5]], "relaxed_in": "r²SCAN", "starting_structure": "a measured one from the Crystallography Open Database"}, "values": {"unscreened_plasma_energy_of_free_electrons_eV": 2.83, "least_unscreened_plasma_energy_over_polarisations_eV": 2.62, "polarisation_of_plasmon_and_onset": "in the direction in which the crystal conducts best", "lowest_plasmon_eV": 7.71, "interband_onset_eV": null, "reflectance_percent": {"450 nm": 71, "550 nm": 70, "633 nm": 71, "650 nm": 70}, "permittivity_at_633_nm": {"ε1": -14, "ε2": 41}, "interband_ε2": {"0.5 eV": 73, "0.75 eV": 55, "1 eV": 55, "1.25 eV": 58, "1.5 eV": 52, "2 eV": 39, "3 eV": 11, "5 eV": 6.4}, "plasmonic_quality_−ε1/ε2_at_633_nm": 0.34, "colour_CIELAB": {"L*": 87, "a*": -1, "b*": 1, "C*": 1}, "sunlight_absorbed_by_an_opaque_piece_percent": 32, "daylight_through_a_10_nm_film_percent": 12, "absorption_of_a_small_sphere_in_water_um2_per_um3": {"400 to 700 nm": 12, "700 to 1350 nm": 2.6}, "mean_interband_ε2_from_800_to_2500_nm": 57}, "ground_state": {"method": "r²SCAN", "program": "dft", "energy_above_hull_meV_per_atom": 0, "magnetic_order": "antiferromagnetic"}, "notes_on_the_results": {"notes": ["The DFT code chose how many empty bands to sum for the spectrum, and its ε₁ includes the higher ones' part at each photon energy. The spectrum's run starts from the saved density of an earlier SCF, which was checked to have the ground state's energy and moments. That SCF may have taken several tries, with other starts or solvers. Those count in the run's time, but not in its input, iterations or warnings.", "The free electrons' plasma energy is 2.83 eV (2.9 at 36° from c, 2.9 at 43° from b and 2.6 at 55° from b). The plasmon is given for light polarised in the direction in which the crystal conducts best. That polarisation's ε₁ first rises through zero at 0.62 eV, but with an ε₂ of 66 that is too damped to count as a plasmon. The lowest zero that is sharp, or has little loss, is the plasmon at 7.71 eV.", "Up to 8 eV, the mean ε₂ of the transitions between bands has a local peak of 5.6 at 6.8 eV. For light polarised in the direction in which the crystal conducts best, the ε₂ of the transitions between bands is already over 1 at 0.3 eV, the lowest energy that is looked at, so no onset is given. A clear window, in which it stays under 1 just above the plasmon, is looked for only where the plasmon lies under 5 eV.", "The absorption of a small sphere of it in water has no strong, clear peak between 0.5 and 5 eV, but rises to 83 μm² per μm³ by 5 eV. The sphere's plasmon needs ε₁ near −3.5 and a small ε₂.", "From 6.65 eV to 6.73 eV, ε₁ is negative for one polarisation and positive for another. But to count as hyperbolic it has to be larger in size than ε₂ in both, and no such range is 0.05 eV wide. Within that stretch it comes nearest at 6.70 eV, where ε is −0.06 + 5.4i at 45° from c and 0.08 + 5.4i at 55° from a.", "These are the figures of the magnetic order that is given, and can change much with that order. The plasma energy and colour can be far off if the moments are false. Correlation, which makes the electrons of a narrow f band heavier, is left out, so the real plasma energies are probably lower. Its magnetic order, with its orbitals, has less symmetry than the structure, and so adds to any difference between polarisations. Domains, or warmth, would average that part out. r²SCAN misplaces the f levels of Yb, so the transitions from or to them are unreliable.", "The remaining notes are on the crystal's structure and ground state.", "DFT often gives a metal weak moments that the real one lacks, so this one's may not be real.", "Spin–orbit coupling takes the ground state's density of states at the Fermi level from 1.95 to 2.58 per eV per atom. So large a change may come from a sharp peak, and is then unreliable. The coupling's change in the states at the Fermi level is only rough, above all near a band's edge, since its tetrahedra aren't corrected for the bands' curvature.", "Spin–orbit coupling takes the ground state's largest spin moment from 0.43 to 0.23 μB."]}, "run_times": {"this_property": ["r²SCAN single point with independent-particle optics (12 atoms, 512 k-points, k·p interpolation between the k-points, spin-polarised): 4.5 h on 16 vCPUs (Intel Xeon)."]}}